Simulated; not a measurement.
{"material": "Al₀.₁₈₇₅Ga₀.₈₁₂₅N/In₀.₀₆₂₅Al₀.₃₁₂₅Ga₀.₆₂₅N on GaN(0001)", "family": "junctions of wurtzite nitrides and oxides", "design": {"substrate": "GaN", "face": "0001", "first": "Al0.1875Ga0.8125N", "second": "In0.0625Al0.3125Ga0.625N"}, "junction": "Al₀.₁₈₇₅Ga₀.₈₁₂₅N/In₀.₀₆₂₅Al₀.₃₁₂₅Ga₀.₆₂₅N on GaN(0001)", "substrate": "GaN", "face": "0001", "method": "VASP. Each layer is strained to the substrate's lattice and relaxed in r²SCAN+rVV10. Its band edges are HSE06's, plus the shift that spin–orbit coupling gives the valence edge in r²SCAN. A superlattice of the two, relaxed in r²SCAN, lines them up. An alloy's conduction edge is the centre of its lowest unfolded valley.", "check_against_measurements": {"summary": "Against ten measured wurtzite junctions, all with GaN or ZnO as one side, changes in the barrier for holes were worse than predicting none. That comes from ScAlN on GaN, which missed a second-hand value (Jin et al., 2020, as quoted by Lonergan et al., 2026) by 0.79 eV. Our DFT code gives the same barrier within 0.01, and the cause is unchecked. Scandium was left out of these rules after that was seen. The other nine missed by 0.07 on average, where their measured barriers average only 0.11 and none is over 0.25, so they miss the bar too. Of four barriers for electrons, two came out at about half the measured value, and one at over twice it. Larger barriers are unchecked, and the gaps weren't scored.", "properties": {"barrier for electrons": {"bar": "missed, with only four measured junctions against the six needed, which were 0.18 eV off on barriers that average 0.33", "least_change_taken_as_resolved": "0.35 eV"}, "barrier for holes": {"bar": "missed, with an error in a change of 0.25 eV, or 0.09 without one junction with scandium, where predicting no change has 0.17 and the bar is half of that", "least_change_taken_as_resolved": "0.35 eV"}}, "failed": {"barrier for holes, counting one junction with scandium, which was then left out of the family": "an error in a change of 0.25 eV, against a bar of 0.09 and 0.17 for predicting no change"}}, "limits": "The atoms are at rest and the interfaces abrupt. Each layer is taken as coherent and uniform, whether or not it could be grown so. This method's gaps are mostly too small, by up to about 0.3 eV in cubic III–V compounds, 0.5 in cubic II–VI ones and 0.9 in ZnO, so it can close a narrow gap that is really open. On this polar face the layers' polarisation gives them fields. The barriers are the steps at the interfaces, without those. An alloy's small cell can split its top valence bands without any strain, which lifts its valence edge. The small cell also mixes the valleys, so the conduction edge can lie 0.3 eV above the cell's lowest level, and is then uncertain by about 0.1. The line-up is the mean over two cuts of the alloy's cell, of which the first is shown.", "definition": "A barrier is the step in energy that a carrier meets in passing from the first layer into the second, as the mean of the superlattice's two interfaces. For electrons it is the second layer's conduction edge less the first's, and for holes the first layer's valence edge less the second's.", "barriers_eV": {"HSE06": {"electrons": -0.023, "holes": -0.08}, "HSE06 with spin–orbit coupling": {"electrons": -0.023, "holes": -0.078}}, "alignment_as_calculated": "of type I, with both carriers in the second layer, though its smaller barrier is near enough to zero for the method's error to change the type", "fields_along_0001_in_the_superlattices_layers_MV_per_cm": [0.3, 0.1], "first_layer": {"material": "Al0.1875Ga0.8125N", "cell": "one special quasirandom structure of 32 atoms", "unstrained_a_by_Vegards_law_A": 3.167, "mean_strain_in_plane_percent": 0.47, "strain_along_growth_axis_percent": -0.15, "mean_tensile_stress_in_plane_GPa": 2.3, "mean_bond_lengths_A": {"Al–N": 1.901, "Ga–N": 1.951}, "band_gap_eV": {"HSE06": 3.575, "HSE06 with spin–orbit coupling": 3.572}, "HSE06_valleys_above_conduction_edge_eV": {"Γ": [0.0], "U": [1.95, 1.97, 1.95], "K": [2.77], "M": [2.78, 2.81, 2.78]}, "r2SCAN_splitting_of_top_two_valence_bands_by_strain_and_the_cells_low_symmetry_eV": 0.005, "structure_before_relaxing": {"cell_A": [[6.364, 0.0, 0.0], [-3.182, 5.511, 0.0], [0.0, 0.0, 10.255]], "symbols": ["Al", "N", "Ga", "N", "Ga", "N", "Ga", "N", "Ga", "N", "Ga", "N", "Ga", "N", "Ga", "N", "Al", "N", "Ga", "N", "Ga", "N", "Ga", "N", "Ga", "N", "Al", "N", "Ga", "N", "Ga", "N"], "positions_A": [[0.0, 1.837, 1.282], [0.0, 1.837, 3.205], [1.591, 0.919, 3.846], [1.591, 0.919, 0.641], [0.0, 1.837, 6.409], [0.0, 1.837, 8.332], [1.591, 0.919, 8.973], [1.591, 0.919, 5.768], [-1.591, 4.593, 1.282], [-1.591, 4.593, 3.205], [0.0, 3.674, 3.846], [0.0, 3.674, 0.641], [-1.591, 4.593, 6.409], [-1.591, 4.593, 8.332], [0.0, 3.674, 8.973], [0.0, 3.674, 5.768], [3.182, 1.837, 1.282], [3.182, 1.837, 3.205], [4.773, 0.919, 3.846], [4.773, 0.919, 0.641], [3.182, 1.837, 6.409], [3.182, 1.837, 8.332], [4.773, 0.919, 8.973], [4.773, 0.919, 5.768], [1.591, 4.593, 1.282], [1.591, 4.593, 3.205], [3.182, 3.674, 3.846], [3.182, 3.674, 0.641], [1.591, 4.593, 6.409], [1.591, 4.593, 8.332], [3.182, 3.674, 8.973], [3.182, 3.674, 5.768]]}, "structure_after_relaxing": {"cell_A": [[6.364, 0.0, 0.0], [-3.182, 5.511, 0.0], [0.0, 0.0, 10.269]], "symbols": ["Al", "N", "Ga", "N", "Ga", "N", "Ga", "N", "Ga", "N", "Ga", "N", "Ga", "N", "Ga", "N", "Al", "N", "Ga", "N", "Ga", "N", "Ga", "N", "Ga", "N", "Al", "N", "Ga", "N", "Ga", "N"], "positions_A": [[-0.0, 1.835, 1.272], [-0.0, 1.837, 3.161], [1.592, 0.925, 3.822], [1.594, 0.958, 0.695], [0.0, 1.835, 6.41], [-0.0, 1.834, 8.36], [1.593, 0.921, 8.998], [1.591, 0.921, 5.773], [-1.593, 4.591, 1.283], [-1.626, 4.573, 3.236], [-0.0, 3.668, 3.833], [0.0, 3.636, 0.672], [-1.598, 4.591, 6.399], [-1.593, 4.596, 8.357], [-0.0, 3.674, 8.986], [0.0, 3.672, 5.783], [3.182, 1.838, 1.283], [3.182, 1.879, 3.182], [4.772, 0.925, 3.822], [4.77, 0.958, 0.695], [3.182, 1.842, 6.401], [3.182, 1.837, 8.351], [4.771, 0.921, 8.998], [4.773, 0.921, 5.773], [1.593, 4.591, 1.283], [1.626, 4.573, 3.236], [3.182, 3.668, 3.828], [3.182, 3.633, 0.667], [1.598, 4.591, 6.399], [1.593, 4.596, 8.357], [3.182, 3.672, 8.988], [3.182, 3.671, 5.726]]}}, "second_layer": {"material": "In0.0625Al0.3125Ga0.625N", "cell": "one special quasirandom structure of 32 atoms", "unstrained_a_by_Vegards_law_A": 3.179, "mean_strain_in_plane_percent": 0.09, "strain_along_growth_axis_percent": 0.2, "mean_tensile_stress_in_plane_GPa": 0.6, "mean_bond_lengths_A": {"Al–N": 1.906, "Ga–N": 1.95, "In–N": 2.089}, "band_gap_eV": {"HSE06": 3.472, "HSE06 with spin–orbit coupling": 3.471}, "HSE06_valleys_above_conduction_edge_eV": {"Γ": [0.0], "U": [1.9, 1.89, 1.91], "K": [2.63], "M": [2.78, 2.75, 2.79]}, "r2SCAN_splitting_of_top_two_valence_bands_by_strain_and_the_cells_low_symmetry_eV": 0.034, "structure_before_relaxing": {"cell_A": [[6.364, 0.0, 0.0], [-3.182, 5.511, 0.0], [0.0, 0.0, 10.29]], "symbols": ["Al", "N", "Ga", "N", "Al", "N", "Ga", "N", "Ga", "N", "Ga", "N", "Al", "N", "Ga", "N", "Ga", "N", "In", "N", "Ga", "N", "Al", "N", "Ga", "N", "Ga", "N", "Al", "N", "Ga", "N"], "positions_A": [[0.0, 1.837, 1.286], [0.0, 1.837, 3.216], [1.591, 0.919, 3.859], [1.591, 0.919, 0.643], [0.0, 1.837, 6.431], [0.0, 1.837, 8.361], [1.591, 0.919, 9.004], [1.591, 0.919, 5.788], [-1.591, 4.593, 1.286], [-1.591, 4.593, 3.216], [0.0, 3.674, 3.859], [0.0, 3.674, 0.643], [-1.591, 4.593, 6.431], [-1.591, 4.593, 8.361], [0.0, 3.674, 9.004], [0.0, 3.674, 5.788], [3.182, 1.837, 1.286], [3.182, 1.837, 3.216], [4.773, 0.919, 3.859], [4.773, 0.919, 0.643], [3.182, 1.837, 6.431], [3.182, 1.837, 8.361], [4.773, 0.919, 9.004], [4.773, 0.919, 5.788], [1.591, 4.593, 1.286], [1.591, 4.593, 3.216], [3.182, 3.674, 3.859], [3.182, 3.674, 0.643], [1.591, 4.593, 6.431], [1.591, 4.593, 8.361], [3.182, 3.674, 9.004], [3.182, 3.674, 5.788]]}, "structure_after_relaxing": {"cell_A": [[6.364, 0.0, 0.0], [-3.182, 5.511, 0.0], [0.0, 0.0, 10.317]], "symbols": ["Al", "N", "Ga", "N", "Al", "N", "Ga", "N", "Ga", "N", "Ga", "N", "Al", "N", "Ga", "N", "Ga", "N", "In", "N", "Ga", "N", "Al", "N", "Ga", "N", "Ga", "N", "Al", "N", "Ga", "N"], "positions_A": [[0.009, 1.844, 1.233], [0.091, 1.895, 3.112], [1.579, 0.935, 3.863], [1.555, 0.925, 0.645], [0.009, 1.843, 6.492], [-0.024, 1.821, 8.38], [1.585, 0.907, 9.015], [1.55, 0.907, 5.845], [-1.586, 4.593, 1.286], [-1.589, 4.592, 3.252], [0.011, 3.66, 3.874], [-0.01, 3.64, 0.635], [-1.59, 4.593, 6.425], [-1.587, 4.594, 8.32], [-0.006, 3.675, 9.004], [0.006, 3.667, 5.869], [3.174, 1.841, 1.234], [3.088, 1.892, 3.177], [4.782, 0.924, 3.892], [4.812, 0.938, 0.608], [3.167, 1.842, 6.493], [3.211, 1.817, 8.44], [4.784, 0.915, 9.006], [4.809, 0.898, 6.008], [1.588, 4.583, 1.236], [1.587, 4.486, 3.172], [3.169, 3.673, 3.875], [3.195, 3.684, 0.626], [1.588, 4.581, 6.491], [1.59, 4.623, 8.384], [3.191, 3.684, 9.004], [3.173, 3.712, 5.855]]}}, "superlattice_before_relaxing": {"cell_A": [[6.364, 0.0, 0.0], [-3.182, 5.511, 0.0], [0.0, 0.0, 30.878]], "symbols": ["Al", "N", "Ga", "N", "Ga", "N", "Ga", "N", "Ga", "N", "Ga", "N", "Ga", "N", "Ga", "N", "Al", "N", "Ga", "N", "Ga", "N", "Ga", "N", "Ga", "N", "Al", "N", "Ga", "N", "Ga", "N", "Al", "N", "Ga", "N", "Ga", "N", "Ga", "N", "Al", "N", "Ga", "N", "Ga", "N", "Al", "N", "Al", "N", "Ga", "N", "Al", "N", "Ga", "N", "Ga", "N", "Ga", "N", "Al", "N", "Ga", "N", "Ga", "N", "In", "N", "Ga", "N", "Al", "N", "Ga", "N", "Ga", "N", "Al", "N", "Ga", "N", "Al", "N", "Ga", "N", "Ga", "N", "Ga", "N", "Ga", "N", "In", "N", "Ga", "N", "Ga", "N"], "positions_A": [[-0.0, 1.835, 1.272], [-0.0, 1.837, 3.161], [1.592, 0.925, 3.822], [1.594, 0.958, 0.695], [0.0, 1.835, 6.41], [-0.0, 1.834, 8.36], [1.593, 0.921, 8.998], [1.591, 0.921, 5.773], [-1.593, 4.591, 1.283], [-1.626, 4.573, 3.236], [-0.0, 3.668, 3.833], [0.0, 3.636, 0.672], [-1.598, 4.591, 6.399], [-1.593, 4.596, 8.357], [-0.0, 3.674, 8.986], [-0.0, 3.672, 5.783], [3.182, 1.838, 1.283], [3.182, 1.879, 3.182], [4.772, 0.925, 3.822], [4.77, 0.958, 0.695], [3.182, 1.842, 6.401], [3.182, 1.837, 8.351], [4.771, 0.921, 8.998], [4.773, 0.921, 5.773], [1.593, 4.591, 1.283], [1.626, 4.573, 3.236], [3.182, 3.668, 3.828], [3.182, 3.633, 0.667], [1.598, 4.591, 6.399], [1.593, 4.596, 8.357], [3.182, 3.672, 8.988], [3.182, 3.671, 5.726], [-0.0, 1.835, 11.54], [-0.0, 1.837, 13.43], [1.592, 0.925, 14.09], [1.594, 0.958, 10.963], [-1.593, 4.591, 11.552], [-1.626, 4.573, 13.505], [-0.0, 3.668, 14.102], [0.0, 3.636, 10.941], [3.182, 1.838, 11.552], [3.182, 1.879, 13.45], [4.772, 0.925, 14.09], [4.77, 0.958, 10.963], [1.593, 4.591, 11.552], [1.626, 4.573, 13.505], [3.182, 3.668, 14.097], [3.182, 3.633, 10.936], [0.009, 1.844, 16.636], [0.091, 1.895, 18.515], [1.579, 0.935, 19.266], [1.555, 0.925, 16.048], [0.009, 1.843, 21.895], [-0.024, 1.821, 23.783], [1.585, 0.907, 24.418], [1.55, 0.907, 21.248], [-1.586, 4.593, 16.689], [-1.589, 4.592, 18.655], [0.011, 3.66, 19.277], [-0.01, 3.64, 16.038], [-1.59, 4.593, 21.828], [-1.587, 4.594, 23.723], [-0.006, 3.675, 24.407], [0.006, 3.667, 21.272], [3.174, 1.841, 16.637], [3.088, 1.892, 18.58], [4.782, 0.924, 19.295], [4.812, 0.938, 16.011], [3.167, 1.842, 21.896], [3.211, 1.817, 23.843], [4.784, 0.915, 24.409], [4.809, 0.898, 21.411], [1.588, 4.583, 16.639], [1.587, 4.486, 18.575], [3.169, 3.673, 19.278], [3.195, 3.684, 16.029], [1.588, 4.581, 21.894], [1.59, 4.623, 23.788], [3.191, 3.684, 24.407], [3.173, 3.712, 21.258], [0.009, 1.844, 26.953], [0.091, 1.895, 28.832], [1.579, 0.935, 29.583], [1.555, 0.925, 26.365], [-1.586, 4.593, 27.006], [-1.589, 4.592, 28.972], [0.011, 3.66, 29.594], [-0.01, 3.64, 26.355], [3.174, 1.841, 26.954], [3.088, 1.892, 28.897], [4.782, 0.924, 29.612], [4.812, 0.938, 26.328], [1.588, 4.583, 26.956], [1.587, 4.486, 28.891], [3.169, 3.673, 29.595], [3.195, 3.684, 26.346]]}, "superlattice_after_relaxing": {"cell_A": [[6.364, 0.0, 0.0], [-3.182, 5.511, 0.0], [0.0, 0.0, 30.878]], "symbols": ["Al", "N", "Ga", "N", "Ga", "N", "Ga", "N", "Ga", "N", "Ga", "N", "Ga", "N", "Ga", "N", "Al", "N", "Ga", "N", "Ga", "N", "Ga", "N", "Ga", "N", "Al", "N", "Ga", "N", "Ga", "N", "Al", "N", "Ga", "N", "Ga", "N", "Ga", "N", "Al", "N", "Ga", "N", "Ga", "N", "Al", "N", "Al", "N", "Ga", "N", "Al", "N", "Ga", "N", "Ga", "N", "Ga", "N", "Al", "N", "Ga", "N", "Ga", "N", "In", "N", "Ga", "N", "Al", "N", "Ga", "N", "Ga", "N", "Al", "N", "Ga", "N", "Al", "N", "Ga", "N", "Ga", "N", "Ga", "N", "Ga", "N", "In", "N", "Ga", "N", "Ga", "N"], "positions_A": [[0.012, 1.84, 1.313], [0.012, 1.847, 3.193], [1.592, 0.923, 3.847], [1.589, 0.962, 0.677], [-0.001, 1.838, 6.422], [0.0, 1.839, 8.371], [1.594, 0.927, 9.006], [1.592, 0.922, 5.794], [-1.594, 4.589, 1.272], [-1.627, 4.574, 3.235], [-0.003, 3.674, 3.856], [0.001, 3.625, 0.655], [-1.597, 4.595, 6.421], [-1.593, 4.6, 8.374], [0.002, 3.679, 8.997], [-0.002, 3.678, 5.802], [3.167, 1.843, 1.316], [3.17, 1.887, 3.208], [4.772, 0.929, 3.823], [4.771, 0.956, 0.847], [3.185, 1.846, 6.412], [3.183, 1.842, 8.361], [4.771, 0.926, 9.006], [4.774, 0.925, 5.78], [1.593, 4.568, 1.317], [1.626, 4.565, 3.263], [3.184, 3.672, 3.851], [3.179, 3.625, 0.651], [1.598, 4.598, 6.411], [1.594, 4.6, 8.367], [3.181, 3.676, 9.001], [3.185, 3.678, 5.744], [-0.0, 1.838, 11.542], [-0.002, 1.838, 13.427], [1.589, 0.925, 14.089], [1.595, 0.964, 10.969], [-1.592, 4.597, 11.554], [-1.625, 4.577, 13.5], [-0.005, 3.67, 14.095], [0.002, 3.64, 10.949], [3.183, 1.841, 11.558], [3.183, 1.878, 13.455], [4.775, 0.931, 14.107], [4.77, 0.962, 10.968], [1.593, 4.598, 11.563], [1.624, 4.579, 13.514], [3.185, 3.671, 14.088], [3.181, 3.636, 10.947], [0.016, 1.849, 16.647], [0.094, 1.896, 18.52], [1.578, 0.931, 19.264], [1.556, 0.934, 16.04], [0.007, 1.841, 21.88], [-0.025, 1.818, 23.765], [1.585, 0.905, 24.396], [1.549, 0.903, 21.24], [-1.596, 4.591, 16.664], [-1.593, 4.591, 18.638], [0.008, 3.662, 19.271], [-0.009, 3.637, 16.041], [-1.59, 4.591, 21.821], [-1.586, 4.59, 23.71], [-0.005, 3.671, 24.39], [0.005, 3.667, 21.262], [3.164, 1.854, 16.649], [3.083, 1.896, 18.585], [4.78, 0.921, 19.278], [4.807, 0.944, 16.074], [3.169, 1.839, 21.879], [3.212, 1.814, 23.825], [4.785, 0.912, 24.389], [4.809, 0.896, 21.394], [1.594, 4.572, 16.636], [1.589, 4.481, 18.57], [3.171, 3.676, 19.279], [3.19, 3.676, 15.974], [1.587, 4.581, 21.881], [1.59, 4.621, 23.771], [3.19, 3.681, 24.388], [3.174, 3.712, 21.252], [0.01, 1.836, 26.931], [0.091, 1.882, 28.811], [1.585, 0.932, 29.566], [1.556, 0.92, 26.34], [-1.586, 4.591, 26.984], [-1.59, 4.591, 28.951], [0.008, 3.652, 29.559], [-0.008, 3.636, 26.34], [3.176, 1.833, 26.928], [3.092, 1.88, 28.864], [4.781, 0.92, 29.603], [4.814, 0.932, 26.305], [1.591, 4.58, 26.941], [1.59, 4.484, 28.878], [3.175, 3.659, 29.563], [3.195, 3.679, 26.327]]}, "run_times": ["r²SCAN+rVV10 relaxation of a strained layer in VASP, 2 runs (32 atoms): 1,830 to 2,095 s each on 16 vCPUs (AMD EPYC, Intel Xeon).", "r²SCAN and HSE06 levels of a strained layer in VASP, 2 runs (32 atoms): 1,889 to 2,376 s each on 16 vCPUs (AMD EPYC).", "r²SCAN levels of a strained layer, without and with spin–orbit coupling, in VASP, 2 runs (32 atoms): 722 to 968 s each on 16 vCPUs (AMD EPYC, Intel Xeon).", "r²SCAN relaxation of the superlattice in VASP, 2 runs (96 atoms): 1,661 to 2,706 s each on 60 vCPUs (AMD EPYC)."]}